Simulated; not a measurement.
{"formula": "La3GaTe2", "space_group": "Fddd", "property": "orbital make-up of the electronic states", "method": {"name": "r²SCAN+rVV10, with Löwdin's projections of the states", "program": "our DFT code", "known_error": "In our tests on 61 crystals, our DFT code and VASP agreed within 0.05 eV on a centre and 1 point on a share nine times in ten, but another choice of orbitals often changes a share by 10 to 60% of itself, and typically moves a centre by 0.1 eV, or by 0.3 for an early metal's d and 0.7 for a metal's p."}, "notes": ["Our DFT code projects the states on free atoms' orbitals, made orthogonal by Löwdin's method, and our own script averages over energy, so counts and shares are approximate.", "A shell's centre is the mean energy of the middle 80% of its filled states, over all its element's atoms, and its marks are the means around their 10% and 90% points. Its count includes its share of the bonds, so a formally empty shell has one too.", "Energies are from the Fermi level, and states are counted down to −12 eV, or −17 for La 5d, Ga 4s, Ga 4p, Te 5s and Te 5p. A shell may have gaps between its marks, so its centre is a mean and needn't be a level. Weight in a distant band can pull a mark far out, and the centre too.", "Densities of states are of both spins, and are converged to about 5%, except beside narrow peaks and in dips. Those at the Fermi level are averaged over about 0.1 eV, so beside a steep edge they take in its tail.", "The rest of the states lies in shells that aren't named, such as most elements' outer s, or in no orbital, as between the atoms. Most metals' empty p shells aren't projected on, so their neighbours' counts and shares take in part of that weight.", "The d shell of La is wide enough to take in part of the neighbours' states, so its weight in the filled states and at the Fermi level can be too high.", "The f shell of La is empty in the free atom, so its count is mixed in from other states, and its weight in the filled states and at the Fermi level depends much on the projection.", "These states are calculated without spin–orbit coupling, which would split Te 5p."], "values": {"filled_shells": {"La 5d": {"electrons_per_atom": 2.1, "centre_eV": -2.08, "lower_mark_eV": null, "upper_mark_eV": -0.2}, "La 4f": {"electrons_per_atom": 0.1, "centre_eV": -1.67, "lower_mark_eV": -4.4, "upper_mark_eV": -0.1}, "Ga 4s": {"electrons_per_atom": 1.2, "centre_eV": -5.3, "lower_mark_eV": -5.6, "upper_mark_eV": -4.1}, "Ga 4p": {"electrons_per_atom": 2.3, "centre_eV": -0.5, "lower_mark_eV": -1.5, "upper_mark_eV": -0.1}, "Te 5s": {"electrons_per_atom": 1.6, "centre_eV": -11.59, "lower_mark_eV": -11.8, "upper_mark_eV": -11.4}, "Te 5p": {"electrons_per_atom": 4.4, "centre_eV": -3.31, "lower_mark_eV": -4.1, "upper_mark_eV": -2.7}}, "states_at_the_fermi_level_per_eV_per_atom": 0.35, "mean_states_per_eV_per_atom_in_ranges_from_the_fermi_level": {"−1.5 to 0 eV": 0.67, "−0.3 to 0 eV": 1.0, "0 to 0.3 eV": 0.25, "0 to 1.5 eV": 0.58}, "shares_at_the_fermi_level_percent": {"La 5d": 49, "Ga 4p": 35, "La 4f": 8, "Te 5p": 5, "the rest": 3}, "states_at_the_fermi_level_per_eV_per_atom_of_its_element": {"La 5d": 0.34, "La 4f": 0.053, "Ga 4s": 0.001, "Ga 4p": 0.73, "Te 5s": 0.002, "Te 5p": 0.056}}, "structure": {"origin_choice": 2, "cell": {"a": 9.147, "b": 12.857, "c": 27.077}, "sites": [["La", "16e", 0.3572, 0.125, 0.125], ["La", "32h", 0.1166, 0.3672, 0.2114], ["Ga", "16g", 0.125, 0.125, 0.0413], ["Te", "16g", 0.125, 0.125, 0.3777], ["Te", "16g", 0.125, 0.125, 0.5443]], "relaxed_in": "r²SCAN+rVV10", "starting_structure": "a calculated one from the Alexandria database"}, "ground_state": {"method": "r²SCAN+rVV10", "program": "our DFT code", "energy_above_hull_meV_per_atom": 33, "magnetic_order": "none"}, "notes_on_the_results": {"notes": ["Part of La 5d lies far down, among the s bands, which pull its lower mark down to −6.7 eV, so that isn't given as a value.", "Within 1.5 eV of the Fermi level the density of states, per eV and atom and averaged over about 0.1 eV, is highest (1.32) at the upper end of that range. Unaveraged, it is under 0.002, as in a gap or a very light band, from about −2.47 to −1.02 eV."]}, "run_times": {"this_property": ["Our DFT code, r²SCAN+rVV10 single point with density of states (24 atoms, 5×5×5 k-mesh, 9×9×9 k-mesh for the density of states): 2.2 min on 16 vCPUs (AMD EPYC)."]}}